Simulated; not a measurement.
{"formula": "In3Ga8Al3", "space_group": "Immm", "property": "Bader charges", "method": {"name": "r²SCAN, with Bader's analysis of the density", "program": "our DFT code", "known_error": "In our tests on over 100 crystals, our DFT code's and VASP's mean charges of an element differed by 0.01 e in the median, and by about 0.3 e at most, in perchlorates, where our DFT code's match a calculation with all the electrons."}, "notes": ["Sites are numbered by element in the order of the structure's list, and are given only where an element's atoms differ by 0.05 e or more.", "A Bader charge is not an oxidation state: in a salt it's usually smaller, and in an alloy it also counts how the atoms share the space.", "Our own script averages the atoms' charges, and gives any maximum of the density on a bond between two like atoms of a non-metal or metalloid to those atoms.", "Electrons between the atoms, as in an electride, count as an atom's unless the density has a maximum there."], "structure": {"cell": {"a": 4.141, "b": 10.633, "c": 12.434}, "sites": [["In", "2a", 0, 0, 0], ["In", "4i", 0, 0, 0.3137], ["Ga", "8l", 0, 0.2905, 0.1441], ["Ga", "8l", 0, 0.3768, 0.3448], ["Al", "2d", 0.5, 0, 0.5], ["Al", "4h", 0, 0.1919, 0.5]], "relaxed_in": "r²SCAN", "starting_structure": "a calculated one from the Alexandria database"}, "values": {"mean_charges_e": {"In": 0.24, "Ga": -0.3, "Al": 0.56}, "charges_of_unlike_sites_e": {"In1": 0.34, "In2": 0.19, "Ga1": -0.35, "Ga2": -0.25, "Al1": 0.37, "Al2": 0.66}, "mean_basin_volumes_Å3": {"In": 23.0, "Ga": 20.0, "Al": 14.9}}, "ground_state": {"method": "r²SCAN", "program": "our DFT code", "energy_above_hull_meV_per_atom": 78, "magnetic_order": "none"}, "run_times": {"this_property": ["Our DFT code, r²SCAN single point with Bader charges (14 atoms, 324 k-points): 14 s on 16 vCPUs (AMD EPYC)."]}}